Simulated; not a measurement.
{"material": "amorphous Si₅₅H₄₅ at 1.650 g/cm³", "family": "covalent amorphous films", "design": {"base": "Si", "second": "H", "second_percent": 45, "third": null, "third_percent": 0, "fourth": null, "fourth_percent": 0, "packing": 80}, "nominal_atomic_percent": {"H": 45.0, "Si": 55.0}, "method": "One cell of this glass, which learned potentials quenched from the melt and DFT then relaxed. One cell's values scatter about the glass's. Springs hindered gas molecules from forming while it was hot, and where there is Si they also hinder any O from bonding to C or H. The density is an input. So fast a quench leaves far more dangling bonds than a real film has, and the composition may really crystallise or unmix. VASP then calculated the cells in r²SCAN+rVV10 at one k-point, without spin. A cell counts as relaxed if no force is over 0.15 eV/Å. A learned potential proposes how the ions follow a strain or a field, and directions in which it slides are pinned. That can leave one cell's modulus a fifth too high. The moduli are Voigt's averages, an upper bound. Neighbours are counted within 0.4 Å of the sum of their covalent radii but not across four-membered rings, and their means are over the atoms other than hydrogen. The mean bond length averages each kind of bond's median, and leaves out bonds to hydrogen. The formation energy is from the elements' crystals and molecules, whose runs had their own cutoff and k-meshes, with no correction. The electrons' responses are plain r²SCAN's. The spectrum is of independent electrons on a finer mesh, with the empty bands raised by HSE06's shift. The index is at 633 nm, from ε∞ in a finite field, with that spectrum's dispersion. A defect's absorption can pull a cell's index below √ε∞.", "check_against_measurements": {"summary": "Against measurements on deposited films, at their measured densities, this method's mean error, and its root-mean-square error in a change, were: Young's modulus 15% high and 31% (9 cases, and 4 with no value); index 31% high and 76% (10 cases, and 7 with no value); dielectric constant κ 4% low and 23% (13 cases, and 1 with no value). Over amorphous materials of all sorts, they were 1% high and 2% for 50 bond lengths, and 1% high and 13% for 53 coordination numbers. The index did no better than predicting no change. No formation energy or thermal conductivity was compared.", "properties": {"Young's modulus": {"bar": "missed, with an error in a change of 31%, against a bar of 22% and 143% for predicting no change", "least_change_taken_as_resolved": "37%"}, "dielectric constant κ": {"bar": "missed, with an error in a change of 23%, against a bar of 15% and 40% for predicting no change", "least_change_taken_as_resolved": "27%"}, "mean bond length": {"bar": "missed, with an error in a change of 2.7% among films, against a bar of 2% and 22% for predicting no change", "least_change_taken_as_resolved": "4%"}, "mean coordination number": {"bar": "missed, with an error in a change of 13% (15% among films), against a bar of 10% and 69% for predicting no change", "least_change_taken_as_resolved": "17%"}}, "failed": {"refractive index": "an error in a change of 76%, against a bar of 3.5% and 18% for predicting no change"}}, "atoms_in_the_cell": {"H": 66, "Si": 80}, "density_g_per_cm3": 1.65, "youngs_modulus_gpa": 40.221, "mean_coordination": 3.988, "mean_bond_length_angstrom": 2.356, "formation_energy_ev_per_atom": 0.153, "pressure_gpa": -0.76, "bulk_modulus_gpa": 24.633, "shear_modulus_gpa": 16.378, "failures": [], "structure_from_the_learned_potential": {"cubic_cell_side_angstrom": 13.254, "positions_angstrom": {"H": [[11.79, 4.596, 3.399], [12.189, 10.112, 4.94], [0.449, 7.32, 11.113], [10.164, 0.21, 10.823], [1.721, 5.804, 3.094], [4.165, 6.182, 4.28], [7.266, 8.58, 9.995], [5.78, 2.422, 1.698], [9.248, 11.443, 10.082], [8.356, 6.97, 4.949], [2.396, 9.79, 5.648], [8.16, 2.482, 0.565], [9.299, 9.63, 0.456], [10.22, 1.518, 0.703], [12.336, 3.135, 7.901], [11.088, 10.869, 6.933], [3.414, 7.885, 13.068], [11.406, 12.354, 11.824], [11.977, 7.537, 5.812], [10.37, 6.965, 3.453], [10.868, 8.586, 11.97], [11.544, 13.027, 9.419], [8.71, 7.645, 11.798], [6.302, 10.312, 8.743], [11.831, 12.429, 4.811], [3.86, 4.367, 0.459], [10.001, 4.39, 4.479], [4.033, 10.211, 7.398], [11.318, 8.792, 8.504], [6.215, 0.74, 1.263], [10.433, 3.107, 6.394], [9.113, 4.211, 2.688], [2.038, 6.059, 13.023], [11.341, 6.01, 11.695], [1.391, 1.198, 1.118], [9.272, 8.655, 5.547], [3.277, 4.424, 5.049], [7.855, 12.713, 8.8], [2.439, 11.617, 3.297], [2.528, 10.974, 1.03], [4.666, 6.451, 12.896], [6.193, 7.974, 0.671], [1.437, 5.361, 9.823], [12.579, 1.891, 9.81], [13.146, 5.043, 13.121], [7.078, 6.774, 10.86], [8.974, 8.584, 8.079], [7.11, 12.506, 6.285], [12.693, 4.551, 10.375], [11.043, 7.064, 1.158], [3.934, 9.384, 3.34], [11.32, 2.56, 12.46], [11.638, 0.075, 1.925], [0.211, 12.724, 12.615], [9.198, 11.023, 8.334], [8.52, 3.424, 9.161], [11.814, 10.451, 10.2], [12.685, 11.248, 2.861], [13.071, 4.951, 6.592], [12.226, 2.691, 2.005], [11.232, 10.664, 0.161], [0.042, 8.179, 3.869], [0.756, 2.467, 11.442], [0.041, 8.843, 12.935], [0.811, 6.447, 5.314], [11.015, 5.488, 7.501]], "Si": [[3.595, 1.505, 12.374], [0.135, 3.545, 6.935], [3.475, 10.997, 13.13], [5.522, 3.194, 2.945], [2.226, 1.418, 4.752], [2.253, 7.77, 8.299], [5.498, 6.686, 3.86], [8.542, 5.172, 1.714], [6.513, 9.186, 1.483], [0.562, 13.107, 7.553], [3.251, 10.259, 8.661], [10.213, 3.16, 11.66], [9.607, 8.661, 11.188], [8.801, 10.86, 11.367], [7.101, 6.439, 5.544], [5.951, 1.737, 8.606], [6.223, 1.806, 4.702], [11.295, 4.963, 10.639], [9.416, 10.818, 3.427], [2.02, 3.158, 11.826], [10.074, 8.122, 8.961], [3.008, 12.656, 11.526], [10.313, 0.15, 1.234], [5.594, 2.042, 11.131], [7.242, 0.595, 11.804], [5.709, 12.018, 6.078], [8.466, 3.755, 13.094], [5.698, 3.066, 6.644], [8.69, 12.965, 2.816], [2.61, 1.002, 7.108], [12.025, 0.476, 6.04], [8.561, 1.261, 4.685], [9.657, 11.301, 6.962], [2.862, 1.232, 1.443], [8.836, 9.2, 1.795], [0.984, 10.837, 8.149], [5.768, 11.119, 0.434], [0.764, 8.669, 11.641], [4.508, 11.831, 9.933], [4.047, 6.563, 7.35], [8.571, 9.961, 5.414], [6.208, 9.767, 5.559], [13.24, 2.188, 4.988], [4.382, 5.937, 9.583], [12.77, 3.519, 3.113], [3.168, 2.912, 3.071], [9.168, 1.285, 10.67], [5.969, 7.886, 6.962], [10.459, 11.782, 12.804], [4.018, 8.275, 10.016], [5.363, 8.979, 3.504], [9.861, 7.099, 2.063], [1.341, 4.801, 0.13], [6.602, 5.534, 10.203], [5.099, 5.149, 0.197], [4.622, 13.165, 7.93], [2.275, 3.247, 7.826], [8.205, 0.895, 8.578], [2.57, 4.396, 9.897], [0.094, 7.74, 5.287], [1.553, 4.471, 2.443], [3.059, 8.929, 12.075], [0.047, 10.425, 10.281], [6.246, 5.286, 2.206], [12.854, 0.451, 9.586], [0.701, 12.471, 11.231], [6.479, 12.741, 2.024], [6.56, 11.662, 11.511], [1.411, 9.17, 6.596], [7.579, 4.398, 6.477], [6.147, 8.869, 9.072], [8.208, 4.796, 8.658], [9.391, 3.383, 5.369], [11.689, 11.082, 3.946], [10.276, 5.834, 8.746], [6.466, 4.047, 11.93], [3.758, 4.409, 6.46], [2.992, 13.009, 3.296], [9.638, 0.364, 6.615], [5.212, 13.038, 4.018]]}}, "structure_relaxed_by_dft": {"cubic_cell_side_angstrom": 13.254, "positions_angstrom": {"H": [[11.823, 4.569, 3.359], [12.017, 10.426, 5.251], [0.414, 7.326, 11.178], [10.205, 0.276, 10.849], [1.719, 5.758, 3.114], [4.141, 6.196, 4.282], [7.342, 8.603, 9.902], [5.852, 2.458, 1.663], [9.394, 11.457, 10.033], [8.351, 6.958, 4.921], [2.371, 9.613, 5.663], [8.271, 2.597, 0.663], [9.331, 9.655, 0.418], [10.254, 1.524, 0.606], [12.335, 3.165, 7.866], [10.836, 10.79, 7.353], [3.439, 7.893, 13.101], [11.455, 12.381, 11.817], [11.696, 7.813, 5.918], [10.341, 7.044, 3.522], [10.926, 8.586, 11.938], [11.536, 12.982, 9.418], [8.759, 7.62, 11.764], [6.259, 10.301, 8.67], [11.675, 12.681, 4.727], [3.89, 4.322, 0.435], [10.06, 4.338, 4.491], [4.034, 10.16, 7.36], [11.555, 8.648, 8.616], [5.922, 0.726, 1.391], [10.391, 3.039, 6.445], [9.116, 4.302, 2.73], [1.996, 6.046, 13.014], [11.489, 5.999, 11.571], [1.432, 1.181, 1.073], [9.288, 8.669, 5.366], [3.259, 4.361, 5.042], [7.84, 12.736, 8.911], [2.455, 11.567, 3.298], [2.551, 10.996, 1.004], [4.677, 6.429, 12.843], [6.321, 7.923, 0.677], [1.451, 5.317, 9.785], [12.592, 1.877, 9.751], [13.135, 4.929, 13.146], [7.05, 6.802, 10.811], [9.229, 8.664, 7.978], [7.132, 12.491, 6.3], [12.72, 4.424, 10.229], [11.085, 7.122, 1.236], [3.93, 9.393, 3.254], [11.362, 2.609, 12.45], [11.577, 0.054, 1.928], [0.251, 12.734, 12.593], [8.609, 10.993, 8.232], [8.53, 3.425, 9.141], [11.833, 10.473, 10.197], [12.757, 11.303, 3.108], [13.212, 4.967, 6.549], [12.259, 2.627, 1.99], [11.272, 10.66, 0.151], [12.922, 8.531, 3.951], [0.807, 2.424, 11.437], [0.075, 8.906, 12.98], [0.311, 6.521, 5.072], [10.979, 5.439, 7.413]], "Si": [[3.664, 1.487, 12.375], [0.178, 3.546, 6.93], [3.494, 10.987, 13.097], [5.549, 3.194, 2.927], [2.249, 1.373, 4.747], [2.177, 7.631, 8.306], [5.473, 6.697, 3.851], [8.553, 5.256, 1.733], [6.547, 9.182, 1.46], [0.569, 13.035, 7.54], [3.293, 10.244, 8.655], [10.236, 3.189, 11.654], [9.654, 8.649, 11.159], [8.861, 10.863, 11.289], [7.095, 6.428, 5.522], [5.948, 1.741, 8.651], [6.196, 1.774, 4.693], [11.353, 4.918, 10.551], [9.373, 10.926, 3.389], [2.067, 3.127, 11.83], [10.208, 8.101, 8.947], [3.052, 12.651, 11.496], [10.289, 0.157, 1.159], [5.724, 1.974, 11.213], [7.357, 0.609, 12.109], [5.723, 11.987, 6.108], [8.536, 3.84, 13.12], [5.71, 3.028, 6.651], [8.63, 13.059, 2.737], [2.621, 0.946, 7.107], [11.979, 0.497, 6.111], [8.535, 1.26, 4.666], [9.447, 11.249, 7.044], [2.901, 1.188, 1.416], [8.873, 9.271, 1.777], [1.017, 10.771, 8.152], [5.795, 11.093, 0.37], [0.776, 8.679, 11.678], [4.577, 11.801, 9.939], [4.028, 6.521, 7.328], [8.549, 9.963, 5.337], [6.186, 9.737, 5.539], [13.253, 2.163, 4.997], [4.396, 5.904, 9.564], [12.793, 3.472, 3.096], [3.205, 2.857, 3.065], [9.143, 1.298, 10.735], [5.971, 7.85, 6.96], [10.493, 11.762, 12.763], [4.004, 8.236, 10.001], [5.355, 8.994, 3.464], [9.875, 7.17, 2.111], [1.349, 4.756, 0.128], [6.612, 5.521, 10.201], [5.113, 5.137, 0.173], [4.648, 13.14, 7.948], [2.305, 3.192, 7.836], [8.207, 0.909, 8.639], [2.599, 4.359, 9.894], [13.043, 7.894, 5.295], [1.59, 4.426, 2.447], [3.079, 8.907, 12.071], [0.067, 10.417, 10.285], [6.243, 5.306, 2.201], [12.848, 0.424, 9.569], [0.742, 12.47, 11.209], [6.41, 12.72, 2.002], [6.631, 11.718, 11.48], [1.346, 9.065, 6.615], [7.573, 4.384, 6.456], [6.157, 8.861, 9.052], [8.209, 4.798, 8.643], [9.395, 3.356, 5.375], [11.624, 11.222, 4.064], [10.292, 5.812, 8.684], [6.525, 4.038, 11.947], [3.769, 4.37, 6.446], [3.0, 12.959, 3.28], [9.521, 0.317, 6.632], [5.217, 12.972, 4.042]]}}, "run_times": ["melt and quenches on learned NEPs in LAMMPS, and an anneal on PET-MAD-S 1.6, 6 runs (146 to 147 atoms): 6,146 to 6,709 s each on 4 vCPUs (AMD EPYC).", "r²SCAN+rVV10 relaxation in VASP, 6 runs (146 to 147 atoms): 309 to 954 s each on 16 vCPUs (AMD EPYC, Intel Xeon).", "r²SCAN response to a field in VASP, with no result, 3 runs: 70 to 124 s each on 16 vCPUs (AMD EPYC).", "r²SCAN+rVV10 elastic constants in VASP, 6 runs (146 to 147 atoms): 751 to 1,711 s each on 16 vCPUs (AMD EPYC, Intel Xeon).", "HSE06 levels in VASP, 4 runs (146 to 147 atoms): 102 to 495 s each on 16 vCPUs (AMD EPYC, Intel Xeon).", "r²SCAN optical spectrum in VASP, 4 runs (146 to 147 atoms): 640 to 768 s each on 16 vCPUs (AMD EPYC, Intel Xeon).", "r²SCAN response to a field in VASP (147 atoms): 1,012 s on 16 vCPUs (AMD EPYC).", "r²SCAN+rVV10 force constants in VASP (147 atoms): 729 s on 16 vCPUs (AMD EPYC)."]}